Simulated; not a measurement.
{"formula": "FePoBr6", "space_group": "P-1", "property": "band gap", "method": {"name": "HSE06, without phonons or spin–orbit coupling, but for the values that name the coupling", "program": "dft", "known_error": "In our tests on 44 magnetic insulators of 3d metals, HSE06 missed the measured gap, mostly an edge of absorption, by 0.7 eV on average, and was usually too wide."}, "notes": ["Whether the gap is direct is judged in the zone of the magnetic cell, which is twice as large as the crystal's primitive cell and folds its bands.", "Excitations within a partly filled d shell can absorb light far below this gap.", "That is with the moments along c, and is only an estimate, since a magnet's band edges may be other states in the two methods.", "The remaining notes are on the crystal's structure and ground state.", "The crystal's structure is within 0.1 Å of space group C2/m.", "Nearly all the compounds of Po from which the hull is built are copies of like elements' compounds, so a missing competing phase is likelier than usual.", "r²SCAN+U+rVV10 can choose the wrong magnetic order, or give one to a crystal that really has none.", "With a U, an order of the d orbitals can distort a crystal far more than it really does."], "values": {"band_gap_eV": 2.76, "gap_type": "indirect", "least_direct_gap_eV": 2.96, "band_gap_with_spin_orbit_eV": 1.69, "sizes_of_the_largest_moments_within_atomic_spheres_μB": {"Fe": 3.65}}, "structure": {"cell": {"a": 6.647, "b": 6.65, "c": 6.681, "alpha": 89.78, "beta": 88.95, "gamma": 60.04}, "sites": [["Fe", "1a", 0, 0, 0], ["Po", "1b", 0, 0, 0.5], ["Br", "2i", 0.0003, 0.3226, 0.2367], ["Br", "2i", 0.3224, 0.6785, 0.2309], ["Br", "2i", 0.3223, 0.9995, 0.759]], "relaxed_in": "r²SCAN+U+rVV10 (U = 2.5 eV on Fe)", "starting_structure": "a guess, made by putting other elements into another crystal's structure, with its cell estimated from like compounds, by learned potentials and a fit to DFT's volumes"}, "ground_state": {"method": "r²SCAN+U+rVV10", "program": "dft", "energy_above_hull_meV_per_atom": 39, "band_gap_eV": 2.41, "band_gap_with_spin_orbit_eV": 1.34, "magnetic_order": "antiferromagnetic"}, "notes_on_the_results": {"notes": ["The gap with spin–orbit coupling is HSE06's, less the 1.07 eV that the coupling takes from the gap in r²SCAN+U+rVV10 on this structure.", "The remaining notes are on the crystal's structure and ground state.", "The crystal's relaxation began in space group C2/m with 8 atoms in the primitive cell, and didn't keep that symmetry."]}, "run_times": {"this_property": ["HSE06 single point with band energies, 2 runs (16 atoms, 18 k-points, bands at 7 k-points, spin-polarised): 2.2 to 2.5 min each on 32 vCPUs.", "PBEsol+U single point, 2 runs (16 atoms, 9 k-points, spin-polarised): 13 to 55 s each on 4 vCPUs.", "PBEsol+U search for the lowest filling of the orbitals (16 atoms, 9 k-points, spin-polarised, light settings): 29 s on 4 vCPUs (Intel Xeon).", "Together these used 2.6 vCPU-hours."]}}